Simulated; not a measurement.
{"series": "the O vacancy in a stack of amorphous HfO₂ on amorphous InGa₃Zn₂O₈, by its depth at interface 2, amorphous InGa₃Zn₂O₈ over amorphous HfO₂", "what_changes": "its depth, and with it the local bonds and strain, and the potential of any built-in field, which in a glass is an accident of this small cell", "about": "These values are gathered from the members' own records, and the series may have further members that aren't given here. A pair of members is compared in the methods that have both. The methods disagree on it if two put it in opposite orders, each by more than any stated margin, and it's otherwise too close to tell if one is within that margin. Signs are counted likewise. A percentage is null where the mean size is within the margin. Agreement between methods doesn't show that they're right.", "quantities": [{"quantity": "the level +2/+1, in eV over the valence edge of amorphous InGa₃Zn₂O₈", "methods_and_checks": ["Plane-wave PAW DFT, with waves that fade out about a cutoff of 510 eV and end at 561, the one k-point (¼, ¼, ¼) and 0.01 eV of Gaussian smearing. The meta-GGA r²SCAN and the screened hybrid HSE06 each relaxed all the atoms, at a fixed lattice. Each cell is a periodic stack of 200 to 350 atoms or so, and a charge's images are corrected for in a model of layered dielectrics. Each charge has the lowest form that a search found near that site with the charge kept at the defect. Where a level lies outside the stack's gap, one of its charges is only metastable, and may lie several eV over a form that gives its carrier to the bands. A layer's band edges are calculated apart, in the same functional on a k-mesh, and lined up by the potential at its inner atoms. They are the bulk material's, and lack a thin layer's confinement, though a monolayer's are those of the lone sheet. A crystal's have r²SCAN's shift from spin–orbit coupling, which nothing else has, and a glass's lie in the tails of its bands. Against 10 measured levels of dangling bonds at Si and SiC under SiO₂, HSE06 was 0.58 eV off on average (28% of the gap). That failed our check, as it did no better between like cases than predicting no change. On Si its +1/0 levels were on average 0.31 eV too low (28%), and its 0/−1 levels 0.13 eV too high (12%). On SiC those of a C adatom over a second-layer C, which may not be the measured centre, were 2.01 eV too high (62%). Against 46 measured levels of main-group defects in bulk crystals, placed in the middle of such stacks' channels, HSE06 gave a value for 43, and was 0.13 eV off on average (7% of the gap). That missed our marks, but beat predicting no change between like cases. Against 24 measured levels of transition metals placed likewise, HSE06 was 0.18 eV off on average (13% of the gap). That passed our check. Against 9 measured levels in insulators, which are less surely assigned, HSE06 gave a value for 7, and was 0.54 eV off on average (8% of the insulator's calculated gap), mostly too low. That missed our marks, but beat predicting no change between like cases. Against 36 measured valence offsets at insulators, HSE06 was 0.73 eV off on average (36% of their size), mostly too low. That missed our marks, but beat predicting no change between like cases. HSE06's isotropic hyperfine couplings were a median of 22% from 9 measured ones. That missed our marks, but beat predicting no change between like cases. No vacancy was annealed. An ionic glass can close up around an ionised one, so charge +2 may reach lower forms, which would raise its levels. In two bulk cells of amorphous IGZO, anneals gained 0.5 to 0.9 eV, though much of that may have been the glass's own ageing."], "members": [{"member": "5.5 Å into the amorphous HfO₂ from interface 2, amorphous InGa₃Zn₂O₈ over amorphous HfO₂ (at O194, which was bonded to four Hf)", "note": "In r²SCAN charge +2 lies 1.76 eV lower, by its relaxation alone, once the defect has moved to a site nearby, which isn't counted here. In charge 0 the atoms ended in different forms in HSE06 and r²SCAN, so part of their difference is one of structure.", "HSE06": 3.1, "HISS": 3.58, "TASK": 2.55, "r²SCAN": 2.24}, {"member": "3.0 Å into the amorphous HfO₂ from interface 2, amorphous InGa₃Zn₂O₈ over amorphous HfO₂ (at O219, which was bonded to three Hf)", "note": "In HSE06 these two charges are never the lowest together. A cell of twice the area moves HSE06's energy of charge +2 by +0.22 eV, so the values aren't converged to better than that.", "HSE06": 4.09, "HISS": 4.77, "TASK": 3.37, "r²SCAN": 3.05}, {"member": "2.0 Å into the amorphous HfO₂ from interface 2, amorphous InGa₃Zn₂O₈ over amorphous HfO₂ (at O111, which was bonded to three Hf)", "note": "In HSE06 these two charges are never the lowest together. A cell of twice the area moves HSE06's energy of charge +2 by +0.25 eV, so the values aren't converged to better than that. In a cell of twice the area, charge 0 didn't stay at the defect or gave no result, so it may be bound only by the small cell.", "HSE06": 3.91, "HISS": 4.53, "TASK": 3.37}, {"member": "0.9 Å into the amorphous HfO₂ from interface 2, amorphous InGa₃Zn₂O₈ over amorphous HfO₂ (at O204, which was bonded to two Hf and one Zn)", "note": "In HSE06 these two charges are never the lowest together. In charge +2 the atoms ended in different forms in HSE06 and r²SCAN, so part of their difference is one of structure. A cell of twice the area moves HSE06's energy of charge +2 by +0.16 eV, so the values aren't converged to better than that. In HSE06's charge 0 the atoms that have moved or rebonded reach nearly or right across the cell, so that form may need its own periodic images. ", "HSE06": 3.74, "HISS": 4.48, "TASK": 2.99, "r²SCAN": 2.76}, {"member": "0.1 Å into the amorphous HfO₂ from interface 2, amorphous InGa₃Zn₂O₈ over amorphous HfO₂ (at O125, which was bonded to two Hf, one In and one Zn)", "note": "In HSE06 these two charges are never the lowest together. In HSE06's charge +2 every held start rebonded, so that the defect left the site at which it was made, or spread into the glass. A level to a charge that stayed includes that rearrangement, which needn't be undone when the carrier returns. A cell of twice the area moves HSE06's energy of charge +2 by +0.29 eV and +1 by +0.36 eV, so the values aren't converged to better than that.", "HSE06": 4.42, "HISS": 5.04, "TASK": 4.25, "r²SCAN": 3.52}, {"member": "0.7 Å into the amorphous InGa₃Zn₂O₈ from interface 2, amorphous InGa₃Zn₂O₈ over amorphous HfO₂ (at O238, which was bonded to one Ga, one Hf and one Zn)", "note": "In HSE06 these two charges are never the lowest together. In HSE06's charge +2 the atoms that have moved or rebonded reach nearly or right across the cell, so that form may need its own periodic images. ", "HSE06": 3.91, "HISS": 4.65, "TASK": 3.66, "r²SCAN": 2.86}, {"member": "1.7 Å into the amorphous InGa₃Zn₂O₈ from interface 2, amorphous InGa₃Zn₂O₈ over amorphous HfO₂ (at O133, which was bonded to two Ga, one In and one Zn)", "note": "In HSE06 these two charges are never the lowest together. In r²SCAN charge +2 lies 1.12 eV lower, by its relaxation alone, once the defect has moved to a site nearby, which isn't counted here. In HSE06's charge 0 the stack has rebonded well beyond the defect, and an atom over 5 Å away has moved by over 1 Å. Its energy and levels include that rearrangement. In HSE06's charge +2 and +1 the atoms that have moved or rebonded reach nearly or right across the cell, so that form may need its own periodic images. ", "HSE06": 3.54, "HISS": 4.21, "TASK": 2.87, "r²SCAN": 2.58}, {"member": "2.6 Å into the amorphous InGa₃Zn₂O₈ from interface 2, amorphous InGa₃Zn₂O₈ over amorphous HfO₂ (at O102, which was bonded to one Ga, one In and one Zn)", "note": "In HSE06 these two charges are never the lowest together. In HSE06's charge +2 the atoms that have moved or rebonded reach nearly or right across the cell, so that form may need its own periodic images. ", "HSE06": 3.59, "HISS": 4.41, "TASK": 2.92, "r²SCAN": 2.52}, {"member": "4.0 Å into the amorphous InGa₃Zn₂O₈ from interface 2, amorphous InGa₃Zn₂O₈ over amorphous HfO₂ (at O93, which was bonded to three In and one Ga)", "note": "In HSE06 these two charges are never the lowest together. In HSE06's charge +1 every held start rebonded, so that the defect left the site at which it was made, or spread into the glass. A level to a charge that stayed includes that rearrangement, which needn't be undone when the carrier returns. In HSE06 these atoms have left their sites in the clean stack, by up to 1.7 Å: in charge 0, O230. The energies and levels of such a charge include that rearrangement. In HSE06's charge +2 the stack has rebonded well beyond the defect, and an atom over 5 Å away has moved by over 1 Å. Its energy and levels include that rearrangement. A cell of twice the area moves HSE06's energy of charge +2 by +0.48 eV, so the values aren't converged to better than that. In HSE06's charge +1 and 0 the atoms that have moved or rebonded reach nearly or right across the cell, so that form may need its own periodic images. ", "HSE06": 3.05, "HISS": 3.87, "TASK": 2.1}, {"member": "5.0 Å into the amorphous InGa₃Zn₂O₈ from interface 2, amorphous InGa₃Zn₂O₈ over amorphous HfO₂ (at O220, which was bonded to two Ga and one In)", "note": "In HSE06 these two charges are never the lowest together. In r²SCAN charge +2 lies 0.46 eV lower, by its relaxation alone, once the defect has moved to a site nearby, which isn't counted here. In HSE06 these atoms have left their sites in the clean stack, by up to 2.3 Å: in charge +2, Ga4. The energies and levels of such a charge include that rearrangement. In charge +2 the atoms ended in different forms in HSE06 and r²SCAN, so part of their difference is one of structure. In HSE06's charge +2 and +1 the stack has rebonded well beyond the defect, and an atom over 5 Å away has moved by over 1 Å. Its energy and levels include that rearrangement. In HSE06's charge +2 the atoms that have moved or rebonded reach nearly or right across the cell, so that form may need its own periodic images. ", "r²SCAN": 3.04}, {"member": "6.3 Å into the amorphous InGa₃Zn₂O₈ from interface 2, amorphous InGa₃Zn₂O₈ over amorphous HfO₂ (at O122, which was bonded to three Ga and one Zn)", "note": "In HSE06 these two charges are never the lowest together. In r²SCAN charge +2 lies 1.04 eV lower, by its relaxation alone, once the defect has moved to a site nearby, which isn't counted here.", "HSE06": 2.89, "HISS": 3.5, "TASK": 1.89, "r²SCAN": 1.8}]}, {"quantity": "the level +1/0, in eV over the valence edge of amorphous InGa₃Zn₂O₈", "methods_and_checks": ["Plane-wave PAW DFT, with waves that fade out about a cutoff of 510 eV and end at 561, the one k-point (¼, ¼, ¼) and 0.01 eV of Gaussian smearing. The meta-GGA r²SCAN and the screened hybrid HSE06 each relaxed all the atoms, at a fixed lattice. Each cell is a periodic stack of 200 to 350 atoms or so, and a charge's images are corrected for in a model of layered dielectrics. Each charge has the lowest form that a search found near that site with the charge kept at the defect. Where a level lies outside the stack's gap, one of its charges is only metastable, and may lie several eV over a form that gives its carrier to the bands. A layer's band edges are calculated apart, in the same functional on a k-mesh, and lined up by the potential at its inner atoms. They are the bulk material's, and lack a thin layer's confinement, though a monolayer's are those of the lone sheet. A crystal's have r²SCAN's shift from spin–orbit coupling, which nothing else has, and a glass's lie in the tails of its bands. Against 10 measured levels of dangling bonds at Si and SiC under SiO₂, HSE06 was 0.58 eV off on average (28% of the gap). That failed our check, as it did no better between like cases than predicting no change. On Si its +1/0 levels were on average 0.31 eV too low (28%), and its 0/−1 levels 0.13 eV too high (12%). On SiC those of a C adatom over a second-layer C, which may not be the measured centre, were 2.01 eV too high (62%). Against 46 measured levels of main-group defects in bulk crystals, placed in the middle of such stacks' channels, HSE06 gave a value for 43, and was 0.13 eV off on average (7% of the gap). That missed our marks, but beat predicting no change between like cases. Against 24 measured levels of transition metals placed likewise, HSE06 was 0.18 eV off on average (13% of the gap). That passed our check. Against 9 measured levels in insulators, which are less surely assigned, HSE06 gave a value for 7, and was 0.54 eV off on average (8% of the insulator's calculated gap), mostly too low. That missed our marks, but beat predicting no change between like cases. Against 36 measured valence offsets at insulators, HSE06 was 0.73 eV off on average (36% of their size), mostly too low. That missed our marks, but beat predicting no change between like cases. HSE06's isotropic hyperfine couplings were a median of 22% from 9 measured ones. That missed our marks, but beat predicting no change between like cases. No vacancy was annealed. An ionic glass can close up around an ionised one, so charge +2 may reach lower forms, which would raise its levels. In two bulk cells of amorphous IGZO, anneals gained 0.5 to 0.9 eV, though much of that may have been the glass's own ageing."], "members": [{"member": "5.5 Å into the amorphous HfO₂ from interface 2, amorphous InGa₃Zn₂O₈ over amorphous HfO₂ (at O194, which was bonded to four Hf)", "note": "In r²SCAN charge +2 lies 1.76 eV lower, by its relaxation alone, once the defect has moved to a site nearby, which isn't counted here. In charge 0 the atoms ended in different forms in HSE06 and r²SCAN, so part of their difference is one of structure.", "HSE06": 3.67, "HISS": 4.37, "TASK": 3.13, "r²SCAN": 2.81}, {"member": "3.0 Å into the amorphous HfO₂ from interface 2, amorphous InGa₃Zn₂O₈ over amorphous HfO₂ (at O219, which was bonded to three Hf)", "note": "In HSE06 these two charges are never the lowest together. A cell of twice the area moves HSE06's energy of charge +2 by +0.22 eV, so the values aren't converged to better than that.", "HSE06": 3.75, "HISS": 4.43, "TASK": 3.1}, {"member": "2.0 Å into the amorphous HfO₂ from interface 2, amorphous InGa₃Zn₂O₈ over amorphous HfO₂ (at O111, which was bonded to three Hf)", "note": "In HSE06 these two charges are never the lowest together. A cell of twice the area moves HSE06's energy of charge +2 by +0.25 eV, so the values aren't converged to better than that. In a cell of twice the area, charge 0 didn't stay at the defect or gave no result, so it may be bound only by the small cell.", "HSE06": 3.83, "HISS": 4.5, "TASK": 3.52}, {"member": "0.9 Å into the amorphous HfO₂ from interface 2, amorphous InGa₃Zn₂O₈ over amorphous HfO₂ (at O204, which was bonded to two Hf and one Zn)", "note": "In HSE06 these two charges are never the lowest together. In charge +2 the atoms ended in different forms in HSE06 and r²SCAN, so part of their difference is one of structure. A cell of twice the area moves HSE06's energy of charge +2 by +0.16 eV, so the values aren't converged to better than that. In HSE06's charge 0 the atoms that have moved or rebonded reach nearly or right across the cell, so that form may need its own periodic images. ", "HSE06": 2.91, "HISS": 3.61, "TASK": 2.25, "r²SCAN": 2.01}, {"member": "0.1 Å into the amorphous HfO₂ from interface 2, amorphous InGa₃Zn₂O₈ over amorphous HfO₂ (at O125, which was bonded to two Hf, one In and one Zn)", "note": "In HSE06 these two charges are never the lowest together. In HSE06's charge +2 every held start rebonded, so that the defect left the site at which it was made, or spread into the glass. A level to a charge that stayed includes that rearrangement, which needn't be undone when the carrier returns. A cell of twice the area moves HSE06's energy of charge +2 by +0.29 eV and +1 by +0.36 eV, so the values aren't converged to better than that.", "HSE06": 2.58, "HISS": 3.24, "TASK": 1.93, "r²SCAN": 1.73}, {"member": "0.7 Å into the amorphous InGa₃Zn₂O₈ from interface 2, amorphous InGa₃Zn₂O₈ over amorphous HfO₂ (at O238, which was bonded to one Ga, one Hf and one Zn)", "note": "In HSE06 these two charges are never the lowest together. In HSE06's charge +2 the atoms that have moved or rebonded reach nearly or right across the cell, so that form may need its own periodic images. ", "HSE06": 2.61, "HISS": 3.18, "TASK": 2.08, "r²SCAN": 1.77}, {"member": "1.7 Å into the amorphous InGa₃Zn₂O₈ from interface 2, amorphous InGa₃Zn₂O₈ over amorphous HfO₂ (at O133, which was bonded to two Ga, one In and one Zn)", "note": "In HSE06 these two charges are never the lowest together. In r²SCAN charge +2 lies 1.12 eV lower, by its relaxation alone, once the defect has moved to a site nearby, which isn't counted here. In HSE06's charge 0 the stack has rebonded well beyond the defect, and an atom over 5 Å away has moved by over 1 Å. Its energy and levels include that rearrangement. In HSE06's charge +2 and +1 the atoms that have moved or rebonded reach nearly or right across the cell, so that form may need its own periodic images. ", "HSE06": 2.27, "HISS": 2.96, "TASK": 1.0, "r²SCAN": 1.31}, {"member": "2.6 Å into the amorphous InGa₃Zn₂O₈ from interface 2, amorphous InGa₃Zn₂O₈ over amorphous HfO₂ (at O102, which was bonded to one Ga, one In and one Zn)", "note": "In HSE06 these two charges are never the lowest together. In HSE06's charge +2 the atoms that have moved or rebonded reach nearly or right across the cell, so that form may need its own periodic images. ", "HSE06": 2.38, "HISS": 2.98, "TASK": 1.38, "r²SCAN": 1.5}, {"member": "4.0 Å into the amorphous InGa₃Zn₂O₈ from interface 2, amorphous InGa₃Zn₂O₈ over amorphous HfO₂ (at O93, which was bonded to three In and one Ga)", "note": "In HSE06 these two charges are never the lowest together. In HSE06's charge +1 every held start rebonded, so that the defect left the site at which it was made, or spread into the glass. A level to a charge that stayed includes that rearrangement, which needn't be undone when the carrier returns. In HSE06 these atoms have left their sites in the clean stack, by up to 1.7 Å: in charge 0, O230. The energies and levels of such a charge include that rearrangement. In HSE06's charge +2 the stack has rebonded well beyond the defect, and an atom over 5 Å away has moved by over 1 Å. Its energy and levels include that rearrangement. A cell of twice the area moves HSE06's energy of charge +2 by +0.48 eV, so the values aren't converged to better than that. In HSE06's charge +1 and 0 the atoms that have moved or rebonded reach nearly or right across the cell, so that form may need its own periodic images. ", "HSE06": 2.61, "HISS": 3.26, "TASK": 1.94}, {"member": "5.0 Å into the amorphous InGa₃Zn₂O₈ from interface 2, amorphous InGa₃Zn₂O₈ over amorphous HfO₂ (at O220, which was bonded to two Ga and one In)", "note": "In HSE06 these two charges are never the lowest together. In r²SCAN charge +2 lies 0.46 eV lower, by its relaxation alone, once the defect has moved to a site nearby, which isn't counted here. In HSE06 these atoms have left their sites in the clean stack, by up to 2.3 Å: in charge +2, Ga4. The energies and levels of such a charge include that rearrangement. In charge +2 the atoms ended in different forms in HSE06 and r²SCAN, so part of their difference is one of structure. In HSE06's charge +2 and +1 the stack has rebonded well beyond the defect, and an atom over 5 Å away has moved by over 1 Å. Its energy and levels include that rearrangement. In HSE06's charge +2 the atoms that have moved or rebonded reach nearly or right across the cell, so that form may need its own periodic images. ", "HSE06": 1.96, "HISS": 2.55, "TASK": 1.17, "r²SCAN": 1.11}, {"member": "6.3 Å into the amorphous InGa₃Zn₂O₈ from interface 2, amorphous InGa₃Zn₂O₈ over amorphous HfO₂ (at O122, which was bonded to three Ga and one Zn)", "note": "In HSE06 these two charges are never the lowest together. In r²SCAN charge +2 lies 1.04 eV lower, by its relaxation alone, once the defect has moved to a site nearby, which isn't counted here.", "HSE06": 1.72, "HISS": 2.41, "TASK": 0.67, "r²SCAN": 0.82}], "agreement": {"margin": 0.05, "HISS against HSE06": {"on_each_member's_sign": {"agree": 11, "disagree": 0}, "on_each_pair's_order": {"agree": 51, "disagree": 0, "too_close_to_tell": 4}, "mean_difference": 0.655, "mean_absolute_difference_as_percent_of_the_mean_size": 23.8, "mean_absolute_difference_in_changes_between_members_as_percent_of_their_mean_size": 6.3}, "TASK against HSE06": {"on_each_member's_sign": {"agree": 11, "disagree": 0}, "on_each_pair's_order": {"agree": 50, "disagree": 1, "too_close_to_tell": 4}, "mean_difference": -0.738, "mean_absolute_difference_as_percent_of_the_mean_size": 26.8, "mean_absolute_difference_in_changes_between_members_as_percent_of_their_mean_size": 37.2}, "r²SCAN against HSE06": {"on_each_member's_sign": {"agree": 8, "disagree": 0}, "on_each_pair's_order": {"agree": 27, "disagree": 0, "too_close_to_tell": 1}, "mean_difference": -0.88, "mean_absolute_difference_as_percent_of_the_mean_size": 35.0, "mean_absolute_difference_in_changes_between_members_as_percent_of_their_mean_size": 6.4}}}, {"quantity": "the formation energy of charge +2, in eV, with atoms exchanged with their elements and the Fermi level at the valence edge of amorphous InGa₃Zn₂O₈", "methods_and_checks": ["Plane-wave PAW DFT, with waves that fade out about a cutoff of 510 eV and end at 561, the one k-point (¼, ¼, ¼) and 0.01 eV of Gaussian smearing. The meta-GGA r²SCAN and the screened hybrid HSE06 each relaxed all the atoms, at a fixed lattice. Each cell is a periodic stack of 200 to 350 atoms or so, and a charge's images are corrected for in a model of layered dielectrics. Each charge has the lowest form that a search found near that site with the charge kept at the defect. Where a level lies outside the stack's gap, one of its charges is only metastable, and may lie several eV over a form that gives its carrier to the bands. A layer's band edges are calculated apart, in the same functional on a k-mesh, and lined up by the potential at its inner atoms. They are the bulk material's, and lack a thin layer's confinement, though a monolayer's are those of the lone sheet. A crystal's have r²SCAN's shift from spin–orbit coupling, which nothing else has, and a glass's lie in the tails of its bands. Against 10 measured levels of dangling bonds at Si and SiC under SiO₂, HSE06 was 0.58 eV off on average (28% of the gap). That failed our check, as it did no better between like cases than predicting no change. On Si its +1/0 levels were on average 0.31 eV too low (28%), and its 0/−1 levels 0.13 eV too high (12%). On SiC those of a C adatom over a second-layer C, which may not be the measured centre, were 2.01 eV too high (62%). Against 46 measured levels of main-group defects in bulk crystals, placed in the middle of such stacks' channels, HSE06 gave a value for 43, and was 0.13 eV off on average (7% of the gap). That missed our marks, but beat predicting no change between like cases. Against 24 measured levels of transition metals placed likewise, HSE06 was 0.18 eV off on average (13% of the gap). That passed our check. Against 9 measured levels in insulators, which are less surely assigned, HSE06 gave a value for 7, and was 0.54 eV off on average (8% of the insulator's calculated gap), mostly too low. That missed our marks, but beat predicting no change between like cases. Against 36 measured valence offsets at insulators, HSE06 was 0.73 eV off on average (36% of their size), mostly too low. That missed our marks, but beat predicting no change between like cases. HSE06's isotropic hyperfine couplings were a median of 22% from 9 measured ones. That missed our marks, but beat predicting no change between like cases. No vacancy was annealed. An ionic glass can close up around an ionised one, so charge +2 may reach lower forms, which would raise its levels. In two bulk cells of amorphous IGZO, anneals gained 0.5 to 0.9 eV, though much of that may have been the glass's own ageing."], "members": [{"member": "5.5 Å into the amorphous HfO₂ from interface 2, amorphous InGa₃Zn₂O₈ over amorphous HfO₂ (at O194, which was bonded to four Hf)", "note": "In r²SCAN charge +2 lies 1.76 eV lower, by its relaxation alone, once the defect has moved to a site nearby, which isn't counted here. In charge 0 the atoms ended in different forms in HSE06 and r²SCAN, so part of their difference is one of structure.", "HISS": -1.42, "r²SCAN": 1.35}, {"member": "4.2 Å into the amorphous HfO₂ from interface 2, amorphous InGa₃Zn₂O₈ over amorphous HfO₂ (at O138, which was bonded to three Hf)", "note": "A cell of twice the area moves HSE06's energy of charge +2 by +0.21 eV, so the values aren't converged to better than that.", "HSE06": -1.59, "HISS": -2.39, "r²SCAN": 0.46}, {"member": "3.0 Å into the amorphous HfO₂ from interface 2, amorphous InGa₃Zn₂O₈ over amorphous HfO₂ (at O219, which was bonded to three Hf)", "note": "A cell of twice the area moves HSE06's energy of charge +2 by +0.22 eV, so the values aren't converged to better than that.", "HSE06": -1.61, "HISS": -2.57, "r²SCAN": 0.57}, {"member": "2.0 Å into the amorphous HfO₂ from interface 2, amorphous InGa₃Zn₂O₈ over amorphous HfO₂ (at O111, which was bonded to three Hf)", "note": "A cell of twice the area moves HSE06's energy of charge +2 by +0.25 eV, so the values aren't converged to better than that. In a cell of twice the area, charge 0 didn't stay at the defect or gave no result, so it may be bound only by the small cell.", "HSE06": -1.49, "HISS": -2.29, "r²SCAN": 0.54}, {"member": "0.9 Å into the amorphous HfO₂ from interface 2, amorphous InGa₃Zn₂O₈ over amorphous HfO₂ (at O204, which was bonded to two Hf and one Zn)", "note": "In charge +2 the atoms ended in different forms in HSE06 and r²SCAN, so part of their difference is one of structure. A cell of twice the area moves HSE06's energy of charge +2 by +0.16 eV, so the values aren't converged to better than that. In HSE06's charge 0 the atoms that have moved or rebonded reach nearly or right across the cell, so that form may need its own periodic images. ", "HSE06": -1.98, "HISS": -2.98}, {"member": "0.1 Å into the amorphous HfO₂ from interface 2, amorphous InGa₃Zn₂O₈ over amorphous HfO₂ (at O125, which was bonded to two Hf, one In and one Zn)", "note": "In HSE06's charge +2 every held start rebonded, so that the defect left the site at which it was made, or spread into the glass. A level to a charge that stayed includes that rearrangement, which needn't be undone when the carrier returns. A cell of twice the area moves HSE06's energy of charge +2 by +0.29 eV and +1 by +0.36 eV, so the values aren't converged to better than that.", "HSE06": -3.19, "HISS": -4.12, "r²SCAN": -1.09}, {"member": "0.7 Å into the amorphous InGa₃Zn₂O₈ from interface 2, amorphous InGa₃Zn₂O₈ over amorphous HfO₂ (at O238, which was bonded to one Ga, one Hf and one Zn)", "note": "In HSE06's charge +2 the atoms that have moved or rebonded reach nearly or right across the cell, so that form may need its own periodic images. ", "HSE06": -1.93, "HISS": -2.81}, {"member": "1.7 Å into the amorphous InGa₃Zn₂O₈ from interface 2, amorphous InGa₃Zn₂O₈ over amorphous HfO₂ (at O133, which was bonded to two Ga, one In and one Zn)", "note": "In r²SCAN charge +2 lies 1.12 eV lower, by its relaxation alone, once the defect has moved to a site nearby, which isn't counted here. In HSE06's charge 0 the stack has rebonded well beyond the defect, and an atom over 5 Å away has moved by over 1 Å. Its energy and levels include that rearrangement. In HSE06's charge +2 and +1 the atoms that have moved or rebonded reach nearly or right across the cell, so that form may need its own periodic images. ", "HSE06": -2.15, "HISS": -3.14, "r²SCAN": -0.05}, {"member": "2.6 Å into the amorphous InGa₃Zn₂O₈ from interface 2, amorphous InGa₃Zn₂O₈ over amorphous HfO₂ (at O102, which was bonded to one Ga, one In and one Zn)", "note": "In HSE06's charge +2 the atoms that have moved or rebonded reach nearly or right across the cell, so that form may need its own periodic images. ", "HSE06": -1.97, "HISS": -2.98, "r²SCAN": 0.22}, {"member": "4.0 Å into the amorphous InGa₃Zn₂O₈ from interface 2, amorphous InGa₃Zn₂O₈ over amorphous HfO₂ (at O93, which was bonded to three In and one Ga)", "note": "In HSE06's charge +1 every held start rebonded, so that the defect left the site at which it was made, or spread into the glass. A level to a charge that stayed includes that rearrangement, which needn't be undone when the carrier returns. In HSE06 these atoms have left their sites in the clean stack, by up to 1.7 Å: in charge 0, O230. The energies and levels of such a charge include that rearrangement. In HSE06's charge +2 the stack has rebonded well beyond the defect, and an atom over 5 Å away has moved by over 1 Å. Its energy and levels include that rearrangement. A cell of twice the area moves HSE06's energy of charge +2 by +0.48 eV, so the values aren't converged to better than that. In HSE06's charge +1 and 0 the atoms that have moved or rebonded reach nearly or right across the cell, so that form may need its own periodic images. ", "HSE06": -3.08, "HISS": -4.2, "r²SCAN": -0.88}, {"member": "5.0 Å into the amorphous InGa₃Zn₂O₈ from interface 2, amorphous InGa₃Zn₂O₈ over amorphous HfO₂ (at O220, which was bonded to two Ga and one In)", "note": "In r²SCAN charge +2 lies 0.46 eV lower, by its relaxation alone, once the defect has moved to a site nearby, which isn't counted here. In HSE06 these atoms have left their sites in the clean stack, by up to 2.3 Å: in charge +2, Ga4. The energies and levels of such a charge include that rearrangement. In charge +2 the atoms ended in different forms in HSE06 and r²SCAN, so part of their difference is one of structure. In HSE06's charge +2 and +1 the stack has rebonded well beyond the defect, and an atom over 5 Å away has moved by over 1 Å. Its energy and levels include that rearrangement. In HSE06's charge +2 the atoms that have moved or rebonded reach nearly or right across the cell, so that form may need its own periodic images. ", "HSE06": -2.43, "HISS": -3.61, "r²SCAN": -0.14}, {"member": "6.3 Å into the amorphous InGa₃Zn₂O₈ from interface 2, amorphous InGa₃Zn₂O₈ over amorphous HfO₂ (at O122, which was bonded to three Ga and one Zn)", "note": "In r²SCAN charge +2 lies 1.04 eV lower, by its relaxation alone, once the defect has moved to a site nearby, which isn't counted here.", "HSE06": -0.84, "HISS": -1.72, "r²SCAN": 1.28}]}, {"quantity": "the formation energy of charge +1, in eV, with atoms exchanged with their elements and the Fermi level at the valence edge of amorphous InGa₃Zn₂O₈", "methods_and_checks": ["Plane-wave PAW DFT, with waves that fade out about a cutoff of 510 eV and end at 561, the one k-point (¼, ¼, ¼) and 0.01 eV of Gaussian smearing. The meta-GGA r²SCAN and the screened hybrid HSE06 each relaxed all the atoms, at a fixed lattice. Each cell is a periodic stack of 200 to 350 atoms or so, and a charge's images are corrected for in a model of layered dielectrics. Each charge has the lowest form that a search found near that site with the charge kept at the defect. Where a level lies outside the stack's gap, one of its charges is only metastable, and may lie several eV over a form that gives its carrier to the bands. A layer's band edges are calculated apart, in the same functional on a k-mesh, and lined up by the potential at its inner atoms. They are the bulk material's, and lack a thin layer's confinement, though a monolayer's are those of the lone sheet. A crystal's have r²SCAN's shift from spin–orbit coupling, which nothing else has, and a glass's lie in the tails of its bands. Against 10 measured levels of dangling bonds at Si and SiC under SiO₂, HSE06 was 0.58 eV off on average (28% of the gap). That failed our check, as it did no better between like cases than predicting no change. On Si its +1/0 levels were on average 0.31 eV too low (28%), and its 0/−1 levels 0.13 eV too high (12%). On SiC those of a C adatom over a second-layer C, which may not be the measured centre, were 2.01 eV too high (62%). Against 46 measured levels of main-group defects in bulk crystals, placed in the middle of such stacks' channels, HSE06 gave a value for 43, and was 0.13 eV off on average (7% of the gap). That missed our marks, but beat predicting no change between like cases. Against 24 measured levels of transition metals placed likewise, HSE06 was 0.18 eV off on average (13% of the gap). That passed our check. Against 9 measured levels in insulators, which are less surely assigned, HSE06 gave a value for 7, and was 0.54 eV off on average (8% of the insulator's calculated gap), mostly too low. That missed our marks, but beat predicting no change between like cases. Against 36 measured valence offsets at insulators, HSE06 was 0.73 eV off on average (36% of their size), mostly too low. That missed our marks, but beat predicting no change between like cases. HSE06's isotropic hyperfine couplings were a median of 22% from 9 measured ones. That missed our marks, but beat predicting no change between like cases. No vacancy was annealed. An ionic glass can close up around an ionised one, so charge +2 may reach lower forms, which would raise its levels. In two bulk cells of amorphous IGZO, anneals gained 0.5 to 0.9 eV, though much of that may have been the glass's own ageing."], "members": [{"member": "5.5 Å into the amorphous HfO₂ from interface 2, amorphous InGa₃Zn₂O₈ over amorphous HfO₂ (at O194, which was bonded to four Hf)", "note": "In r²SCAN charge +2 lies 1.76 eV lower, by its relaxation alone, once the defect has moved to a site nearby, which isn't counted here. In charge 0 the atoms ended in different forms in HSE06 and r²SCAN, so part of their difference is one of structure.", "HSE06": 2.45, "HISS": 2.16, "r²SCAN": 3.59}, {"member": "3.0 Å into the amorphous HfO₂ from interface 2, amorphous InGa₃Zn₂O₈ over amorphous HfO₂ (at O219, which was bonded to three Hf)", "note": "A cell of twice the area moves HSE06's energy of charge +2 by +0.22 eV, so the values aren't converged to better than that.", "HSE06": 2.48, "HISS": 2.19, "r²SCAN": 3.62}, {"member": "2.0 Å into the amorphous HfO₂ from interface 2, amorphous InGa₃Zn₂O₈ over amorphous HfO₂ (at O111, which was bonded to three Hf)", "note": "A cell of twice the area moves HSE06's energy of charge +2 by +0.25 eV, so the values aren't converged to better than that. In a cell of twice the area, charge 0 didn't stay at the defect or gave no result, so it may be bound only by the small cell.", "HSE06": 2.42, "HISS": 2.24}, {"member": "0.9 Å into the amorphous HfO₂ from interface 2, amorphous InGa₃Zn₂O₈ over amorphous HfO₂ (at O204, which was bonded to two Hf and one Zn)", "note": "In charge +2 the atoms ended in different forms in HSE06 and r²SCAN, so part of their difference is one of structure. A cell of twice the area moves HSE06's energy of charge +2 by +0.16 eV, so the values aren't converged to better than that. In HSE06's charge 0 the atoms that have moved or rebonded reach nearly or right across the cell, so that form may need its own periodic images. ", "HSE06": 1.75, "HISS": 1.5, "r²SCAN": 2.87}, {"member": "0.1 Å into the amorphous HfO₂ from interface 2, amorphous InGa₃Zn₂O₈ over amorphous HfO₂ (at O125, which was bonded to two Hf, one In and one Zn)", "note": "In HSE06's charge +2 every held start rebonded, so that the defect left the site at which it was made, or spread into the glass. A level to a charge that stayed includes that rearrangement, which needn't be undone when the carrier returns. A cell of twice the area moves HSE06's energy of charge +2 by +0.29 eV and +1 by +0.36 eV, so the values aren't converged to better than that.", "HSE06": 1.23, "HISS": 0.93, "r²SCAN": 2.43}, {"member": "0.7 Å into the amorphous InGa₃Zn₂O₈ from interface 2, amorphous InGa₃Zn₂O₈ over amorphous HfO₂ (at O238, which was bonded to one Ga, one Hf and one Zn)", "note": "In HSE06's charge +2 the atoms that have moved or rebonded reach nearly or right across the cell, so that form may need its own periodic images. ", "HSE06": 1.99, "HISS": 1.84, "r²SCAN": 3.07}, {"member": "1.7 Å into the amorphous InGa₃Zn₂O₈ from interface 2, amorphous InGa₃Zn₂O₈ over amorphous HfO₂ (at O133, which was bonded to two Ga, one In and one Zn)", "note": "In r²SCAN charge +2 lies 1.12 eV lower, by its relaxation alone, once the defect has moved to a site nearby, which isn't counted here. In HSE06's charge 0 the stack has rebonded well beyond the defect, and an atom over 5 Å away has moved by over 1 Å. Its energy and levels include that rearrangement. In HSE06's charge +2 and +1 the atoms that have moved or rebonded reach nearly or right across the cell, so that form may need its own periodic images. ", "HSE06": 1.39, "HISS": 1.08, "r²SCAN": 2.53}, {"member": "2.6 Å into the amorphous InGa₃Zn₂O₈ from interface 2, amorphous InGa₃Zn₂O₈ over amorphous HfO₂ (at O102, which was bonded to one Ga, one In and one Zn)", "note": "In HSE06's charge +2 the atoms that have moved or rebonded reach nearly or right across the cell, so that form may need its own periodic images. ", "HSE06": 1.61, "HISS": 1.43, "r²SCAN": 2.74}, {"member": "4.0 Å into the amorphous InGa₃Zn₂O₈ from interface 2, amorphous InGa₃Zn₂O₈ over amorphous HfO₂ (at O93, which was bonded to three In and one Ga)", "note": "In HSE06's charge +1 every held start rebonded, so that the defect left the site at which it was made, or spread into the glass. A level to a charge that stayed includes that rearrangement, which needn't be undone when the carrier returns. In HSE06 these atoms have left their sites in the clean stack, by up to 1.7 Å: in charge 0, O230. The energies and levels of such a charge include that rearrangement. In HSE06's charge +2 the stack has rebonded well beyond the defect, and an atom over 5 Å away has moved by over 1 Å. Its energy and levels include that rearrangement. A cell of twice the area moves HSE06's energy of charge +2 by +0.48 eV, so the values aren't converged to better than that. In HSE06's charge +1 and 0 the atoms that have moved or rebonded reach nearly or right across the cell, so that form may need its own periodic images. ", "HSE06": -0.03, "HISS": -0.33}, {"member": "5.0 Å into the amorphous InGa₃Zn₂O₈ from interface 2, amorphous InGa₃Zn₂O₈ over amorphous HfO₂ (at O220, which was bonded to two Ga and one In)", "note": "In r²SCAN charge +2 lies 0.46 eV lower, by its relaxation alone, once the defect has moved to a site nearby, which isn't counted here. In HSE06 these atoms have left their sites in the clean stack, by up to 2.3 Å: in charge +2, Ga4. The energies and levels of such a charge include that rearrangement. In charge +2 the atoms ended in different forms in HSE06 and r²SCAN, so part of their difference is one of structure. In HSE06's charge +2 and +1 the stack has rebonded well beyond the defect, and an atom over 5 Å away has moved by over 1 Å. Its energy and levels include that rearrangement. In HSE06's charge +2 the atoms that have moved or rebonded reach nearly or right across the cell, so that form may need its own periodic images. ", "HSE06": 1.86, "HISS": 1.64, "r²SCAN": 2.9}, {"member": "6.3 Å into the amorphous InGa₃Zn₂O₈ from interface 2, amorphous InGa₃Zn₂O₈ over amorphous HfO₂ (at O122, which was bonded to three Ga and one Zn)", "note": "In r²SCAN charge +2 lies 1.04 eV lower, by its relaxation alone, once the defect has moved to a site nearby, which isn't counted here.", "HSE06": 2.05, "HISS": 1.79, "r²SCAN": 3.08}], "agreement": {"margin": 0.05, "all methods": {"on_each_member's_sign": {"agree": 10, "disagree": 0, "too_close_to_tell": 1}, "on_each_pair's_order": {"agree": 50, "disagree": 0, "too_close_to_tell": 5}}, "HISS against HSE06": {"on_each_member's_sign": {"agree": 10, "disagree": 0, "too_close_to_tell": 1}, "on_each_pair's_order": {"agree": 51, "disagree": 0, "too_close_to_tell": 4}, "mean_difference": -0.248, "mean_absolute_difference_as_percent_of_the_mean_size": 14.2, "mean_absolute_difference_in_changes_between_members_as_percent_of_their_mean_size": 8.4}, "r²SCAN against HSE06": {"on_each_member's_sign": {"agree": 9, "disagree": 0}, "on_each_pair's_order": {"agree": 33, "disagree": 0, "too_close_to_tell": 3}, "mean_difference": 1.11, "mean_absolute_difference_as_percent_of_the_mean_size": 59.6, "mean_absolute_difference_in_changes_between_members_as_percent_of_their_mean_size": 12.0}}}, {"quantity": "the formation energy of charge 0, in eV, with atoms exchanged with their elements", "methods_and_checks": ["Plane-wave PAW DFT, with waves that fade out about a cutoff of 510 eV and end at 561, the one k-point (¼, ¼, ¼) and 0.01 eV of Gaussian smearing. The meta-GGA r²SCAN and the screened hybrid HSE06 each relaxed all the atoms, at a fixed lattice. Each cell is a periodic stack of 200 to 350 atoms or so, and a charge's images are corrected for in a model of layered dielectrics. Each charge has the lowest form that a search found near that site with the charge kept at the defect. Where a level lies outside the stack's gap, one of its charges is only metastable, and may lie several eV over a form that gives its carrier to the bands. A layer's band edges are calculated apart, in the same functional on a k-mesh, and lined up by the potential at its inner atoms. They are the bulk material's, and lack a thin layer's confinement, though a monolayer's are those of the lone sheet. A crystal's have r²SCAN's shift from spin–orbit coupling, which nothing else has, and a glass's lie in the tails of its bands. Against 10 measured levels of dangling bonds at Si and SiC under SiO₂, HSE06 was 0.58 eV off on average (28% of the gap). That failed our check, as it did no better between like cases than predicting no change. On Si its +1/0 levels were on average 0.31 eV too low (28%), and its 0/−1 levels 0.13 eV too high (12%). On SiC those of a C adatom over a second-layer C, which may not be the measured centre, were 2.01 eV too high (62%). Against 46 measured levels of main-group defects in bulk crystals, placed in the middle of such stacks' channels, HSE06 gave a value for 43, and was 0.13 eV off on average (7% of the gap). That missed our marks, but beat predicting no change between like cases. Against 24 measured levels of transition metals placed likewise, HSE06 was 0.18 eV off on average (13% of the gap). That passed our check. Against 9 measured levels in insulators, which are less surely assigned, HSE06 gave a value for 7, and was 0.54 eV off on average (8% of the insulator's calculated gap), mostly too low. That missed our marks, but beat predicting no change between like cases. Against 36 measured valence offsets at insulators, HSE06 was 0.73 eV off on average (36% of their size), mostly too low. That missed our marks, but beat predicting no change between like cases. HSE06's isotropic hyperfine couplings were a median of 22% from 9 measured ones. That missed our marks, but beat predicting no change between like cases. No vacancy was annealed. An ionic glass can close up around an ionised one, so charge +2 may reach lower forms, which would raise its levels. In two bulk cells of amorphous IGZO, anneals gained 0.5 to 0.9 eV, though much of that may have been the glass's own ageing."], "members": [{"member": "5.5 Å into the amorphous HfO₂ from interface 2, amorphous InGa₃Zn₂O₈ over amorphous HfO₂ (at O194, which was bonded to four Hf)", "note": "In r²SCAN charge +2 lies 1.76 eV lower, by its relaxation alone, once the defect has moved to a site nearby, which isn't counted here. In charge 0 the atoms ended in different forms in HSE06 and r²SCAN, so part of their difference is one of structure.", "HSE06": 6.13, "HISS": 6.52, "r²SCAN": 6.4}, {"member": "3.0 Å into the amorphous HfO₂ from interface 2, amorphous InGa₃Zn₂O₈ over amorphous HfO₂ (at O219, which was bonded to three Hf)", "note": "A cell of twice the area moves HSE06's energy of charge +2 by +0.22 eV, so the values aren't converged to better than that.", "HSE06": 6.23, "HISS": 6.63}, {"member": "2.0 Å into the amorphous HfO₂ from interface 2, amorphous InGa₃Zn₂O₈ over amorphous HfO₂ (at O111, which was bonded to three Hf)", "note": "A cell of twice the area moves HSE06's energy of charge +2 by +0.25 eV, so the values aren't converged to better than that. In a cell of twice the area, charge 0 didn't stay at the defect or gave no result, so it may be bound only by the small cell.", "HSE06": 6.25, "HISS": 6.74}, {"member": "0.9 Å into the amorphous HfO₂ from interface 2, amorphous InGa₃Zn₂O₈ over amorphous HfO₂ (at O204, which was bonded to two Hf and one Zn)", "note": "In charge +2 the atoms ended in different forms in HSE06 and r²SCAN, so part of their difference is one of structure. A cell of twice the area moves HSE06's energy of charge +2 by +0.16 eV, so the values aren't converged to better than that. In HSE06's charge 0 the atoms that have moved or rebonded reach nearly or right across the cell, so that form may need its own periodic images. ", "HSE06": 4.66, "HISS": 5.1, "r²SCAN": 4.89}, {"member": "0.1 Å into the amorphous HfO₂ from interface 2, amorphous InGa₃Zn₂O₈ over amorphous HfO₂ (at O125, which was bonded to two Hf, one In and one Zn)", "note": "In HSE06's charge +2 every held start rebonded, so that the defect left the site at which it was made, or spread into the glass. A level to a charge that stayed includes that rearrangement, which needn't be undone when the carrier returns. A cell of twice the area moves HSE06's energy of charge +2 by +0.29 eV and +1 by +0.36 eV, so the values aren't converged to better than that.", "HSE06": 3.81, "HISS": 4.17, "r²SCAN": 4.16}, {"member": "0.7 Å into the amorphous InGa₃Zn₂O₈ from interface 2, amorphous InGa₃Zn₂O₈ over amorphous HfO₂ (at O238, which was bonded to one Ga, one Hf and one Zn)", "note": "In HSE06's charge +2 the atoms that have moved or rebonded reach nearly or right across the cell, so that form may need its own periodic images. ", "HSE06": 4.59, "HISS": 5.02, "r²SCAN": 4.84}, {"member": "1.7 Å into the amorphous InGa₃Zn₂O₈ from interface 2, amorphous InGa₃Zn₂O₈ over amorphous HfO₂ (at O133, which was bonded to two Ga, one In and one Zn)", "note": "In r²SCAN charge +2 lies 1.12 eV lower, by its relaxation alone, once the defect has moved to a site nearby, which isn't counted here. In HSE06's charge 0 the stack has rebonded well beyond the defect, and an atom over 5 Å away has moved by over 1 Å. Its energy and levels include that rearrangement. In HSE06's charge +2 and +1 the atoms that have moved or rebonded reach nearly or right across the cell, so that form may need its own periodic images. ", "HSE06": 3.66, "HISS": 4.04, "r²SCAN": 3.84}, {"member": "2.6 Å into the amorphous InGa₃Zn₂O₈ from interface 2, amorphous InGa₃Zn₂O₈ over amorphous HfO₂ (at O102, which was bonded to one Ga, one In and one Zn)", "note": "In HSE06's charge +2 the atoms that have moved or rebonded reach nearly or right across the cell, so that form may need its own periodic images. ", "HSE06": 3.99, "HISS": 4.41, "r²SCAN": 4.24}, {"member": "4.0 Å into the amorphous InGa₃Zn₂O₈ from interface 2, amorphous InGa₃Zn₂O₈ over amorphous HfO₂ (at O93, which was bonded to three In and one Ga)", "note": "In HSE06's charge +1 every held start rebonded, so that the defect left the site at which it was made, or spread into the glass. A level to a charge that stayed includes that rearrangement, which needn't be undone when the carrier returns. In HSE06 these atoms have left their sites in the clean stack, by up to 1.7 Å: in charge 0, O230. The energies and levels of such a charge include that rearrangement. In HSE06's charge +2 the stack has rebonded well beyond the defect, and an atom over 5 Å away has moved by over 1 Å. Its energy and levels include that rearrangement. A cell of twice the area moves HSE06's energy of charge +2 by +0.48 eV, so the values aren't converged to better than that. In HSE06's charge +1 and 0 the atoms that have moved or rebonded reach nearly or right across the cell, so that form may need its own periodic images. ", "HSE06": 2.58, "HISS": 2.94, "r²SCAN": 2.97}, {"member": "5.0 Å into the amorphous InGa₃Zn₂O₈ from interface 2, amorphous InGa₃Zn₂O₈ over amorphous HfO₂ (at O220, which was bonded to two Ga and one In)", "note": "In r²SCAN charge +2 lies 0.46 eV lower, by its relaxation alone, once the defect has moved to a site nearby, which isn't counted here. In HSE06 these atoms have left their sites in the clean stack, by up to 2.3 Å: in charge +2, Ga4. The energies and levels of such a charge include that rearrangement. In charge +2 the atoms ended in different forms in HSE06 and r²SCAN, so part of their difference is one of structure. In HSE06's charge +2 and +1 the stack has rebonded well beyond the defect, and an atom over 5 Å away has moved by over 1 Å. Its energy and levels include that rearrangement. In HSE06's charge +2 the atoms that have moved or rebonded reach nearly or right across the cell, so that form may need its own periodic images. ", "HSE06": 3.83, "HISS": 4.2, "r²SCAN": 4.01}, {"member": "6.3 Å into the amorphous InGa₃Zn₂O₈ from interface 2, amorphous InGa₃Zn₂O₈ over amorphous HfO₂ (at O122, which was bonded to three Ga and one Zn)", "note": "In r²SCAN charge +2 lies 1.04 eV lower, by its relaxation alone, once the defect has moved to a site nearby, which isn't counted here.", "HSE06": 3.77, "HISS": 4.2, "r²SCAN": 3.9}], "agreement": {"margin": 0.05, "all methods": {"on_each_member's_sign": {"agree": 11, "disagree": 0}, "on_each_pair's_order": {"agree": 50, "disagree": 0, "too_close_to_tell": 5}}, "HISS against HSE06": {"on_each_member's_sign": {"agree": 11, "disagree": 0}, "on_each_pair's_order": {"agree": 51, "disagree": 0, "too_close_to_tell": 4}, "mean_difference": 0.406, "mean_absolute_difference_as_percent_of_the_mean_size": 9.0, "mean_absolute_difference_in_changes_between_members_as_percent_of_their_mean_size": 3.4}, "r²SCAN against HSE06": {"on_each_member's_sign": {"agree": 9, "disagree": 0}, "on_each_pair's_order": {"agree": 33, "disagree": 0, "too_close_to_tell": 3}, "mean_difference": 0.248, "mean_absolute_difference_as_percent_of_the_mean_size": 6.0, "mean_absolute_difference_in_changes_between_members_as_percent_of_their_mean_size": 9.2}}}, {"quantity": "the level +2/0, in eV over the valence edge of amorphous InGa₃Zn₂O₈", "methods_and_checks": ["Plane-wave PAW DFT, with waves that fade out about a cutoff of 510 eV and end at 561, the one k-point (¼, ¼, ¼) and 0.01 eV of Gaussian smearing. The meta-GGA r²SCAN and the screened hybrid HSE06 each relaxed all the atoms, at a fixed lattice. Each cell is a periodic stack of 200 to 350 atoms or so, and a charge's images are corrected for in a model of layered dielectrics. Each charge has the lowest form that a search found near that site with the charge kept at the defect. Where a level lies outside the stack's gap, one of its charges is only metastable, and may lie several eV over a form that gives its carrier to the bands. A layer's band edges are calculated apart, in the same functional on a k-mesh, and lined up by the potential at its inner atoms. They are the bulk material's, and lack a thin layer's confinement, though a monolayer's are those of the lone sheet. A crystal's have r²SCAN's shift from spin–orbit coupling, which nothing else has, and a glass's lie in the tails of its bands. Against 10 measured levels of dangling bonds at Si and SiC under SiO₂, HSE06 was 0.58 eV off on average (28% of the gap). That failed our check, as it did no better between like cases than predicting no change. On Si its +1/0 levels were on average 0.31 eV too low (28%), and its 0/−1 levels 0.13 eV too high (12%). On SiC those of a C adatom over a second-layer C, which may not be the measured centre, were 2.01 eV too high (62%). Against 46 measured levels of main-group defects in bulk crystals, placed in the middle of such stacks' channels, HSE06 gave a value for 43, and was 0.13 eV off on average (7% of the gap). That missed our marks, but beat predicting no change between like cases. Against 24 measured levels of transition metals placed likewise, HSE06 was 0.18 eV off on average (13% of the gap). That passed our check. Against 9 measured levels in insulators, which are less surely assigned, HSE06 gave a value for 7, and was 0.54 eV off on average (8% of the insulator's calculated gap), mostly too low. That missed our marks, but beat predicting no change between like cases. Against 36 measured valence offsets at insulators, HSE06 was 0.73 eV off on average (36% of their size), mostly too low. That missed our marks, but beat predicting no change between like cases. HSE06's isotropic hyperfine couplings were a median of 22% from 9 measured ones. That missed our marks, but beat predicting no change between like cases. No vacancy was annealed. An ionic glass can close up around an ionised one, so charge +2 may reach lower forms, which would raise its levels. In two bulk cells of amorphous IGZO, anneals gained 0.5 to 0.9 eV, though much of that may have been the glass's own ageing."], "members": [{"member": "3.0 Å into the amorphous HfO₂ from interface 2, amorphous InGa₃Zn₂O₈ over amorphous HfO₂ (at O219, which was bonded to three Hf)", "note": "A cell of twice the area moves HSE06's energy of charge +2 by +0.22 eV, so the values aren't converged to better than that.", "HSE06": 3.92, "HISS": 4.6, "TASK": 3.24}, {"member": "2.0 Å into the amorphous HfO₂ from interface 2, amorphous InGa₃Zn₂O₈ over amorphous HfO₂ (at O111, which was bonded to three Hf)", "note": "A cell of twice the area moves HSE06's energy of charge +2 by +0.25 eV, so the values aren't converged to better than that. In a cell of twice the area, charge 0 didn't stay at the defect or gave no result, so it may be bound only by the small cell.", "HSE06": 3.87, "HISS": 4.51, "TASK": 3.45}, {"member": "0.9 Å into the amorphous HfO₂ from interface 2, amorphous InGa₃Zn₂O₈ over amorphous HfO₂ (at O204, which was bonded to two Hf and one Zn)", "note": "In charge +2 the atoms ended in different forms in HSE06 and r²SCAN, so part of their difference is one of structure. A cell of twice the area moves HSE06's energy of charge +2 by +0.16 eV, so the values aren't converged to better than that. In HSE06's charge 0 the atoms that have moved or rebonded reach nearly or right across the cell, so that form may need its own periodic images. ", "HSE06": 3.32, "HISS": 4.04, "TASK": 2.62, "r²SCAN": 2.39}, {"member": "0.1 Å into the amorphous HfO₂ from interface 2, amorphous InGa₃Zn₂O₈ over amorphous HfO₂ (at O125, which was bonded to two Hf, one In and one Zn)", "note": "In HSE06's charge +2 every held start rebonded, so that the defect left the site at which it was made, or spread into the glass. A level to a charge that stayed includes that rearrangement, which needn't be undone when the carrier returns. A cell of twice the area moves HSE06's energy of charge +2 by +0.29 eV and +1 by +0.36 eV, so the values aren't converged to better than that.", "HSE06": 3.5, "HISS": 4.14, "TASK": 3.09, "r²SCAN": 2.63}, {"member": "0.7 Å into the amorphous InGa₃Zn₂O₈ from interface 2, amorphous InGa₃Zn₂O₈ over amorphous HfO₂ (at O238, which was bonded to one Ga, one Hf and one Zn)", "note": "In HSE06's charge +2 the atoms that have moved or rebonded reach nearly or right across the cell, so that form may need its own periodic images. ", "HSE06": 3.26, "HISS": 3.92, "TASK": 2.87, "r²SCAN": 2.31}, {"member": "1.7 Å into the amorphous InGa₃Zn₂O₈ from interface 2, amorphous InGa₃Zn₂O₈ over amorphous HfO₂ (at O133, which was bonded to two Ga, one In and one Zn)", "note": "In r²SCAN charge +2 lies 1.12 eV lower, by its relaxation alone, once the defect has moved to a site nearby, which isn't counted here. In HSE06's charge 0 the stack has rebonded well beyond the defect, and an atom over 5 Å away has moved by over 1 Å. Its energy and levels include that rearrangement. In HSE06's charge +2 and +1 the atoms that have moved or rebonded reach nearly or right across the cell, so that form may need its own periodic images. ", "HSE06": 2.9, "HISS": 3.59, "TASK": 1.93, "r²SCAN": 1.94}, {"member": "2.6 Å into the amorphous InGa₃Zn₂O₈ from interface 2, amorphous InGa₃Zn₂O₈ over amorphous HfO₂ (at O102, which was bonded to one Ga, one In and one Zn)", "note": "In HSE06's charge +2 the atoms that have moved or rebonded reach nearly or right across the cell, so that form may need its own periodic images. ", "HSE06": 2.98, "HISS": 3.7, "TASK": 2.15, "r²SCAN": 2.01}, {"member": "4.0 Å into the amorphous InGa₃Zn₂O₈ from interface 2, amorphous InGa₃Zn₂O₈ over amorphous HfO₂ (at O93, which was bonded to three In and one Ga)", "note": "In HSE06's charge +1 every held start rebonded, so that the defect left the site at which it was made, or spread into the glass. A level to a charge that stayed includes that rearrangement, which needn't be undone when the carrier returns. In HSE06 these atoms have left their sites in the clean stack, by up to 1.7 Å: in charge 0, O230. The energies and levels of such a charge include that rearrangement. In HSE06's charge +2 the stack has rebonded well beyond the defect, and an atom over 5 Å away has moved by over 1 Å. Its energy and levels include that rearrangement. A cell of twice the area moves HSE06's energy of charge +2 by +0.48 eV, so the values aren't converged to better than that. In HSE06's charge +1 and 0 the atoms that have moved or rebonded reach nearly or right across the cell, so that form may need its own periodic images. ", "HSE06": 2.83, "HISS": 3.57, "TASK": 2.02, "r²SCAN": 1.92}, {"member": "5.0 Å into the amorphous InGa₃Zn₂O₈ from interface 2, amorphous InGa₃Zn₂O₈ over amorphous HfO₂ (at O220, which was bonded to two Ga and one In)", "note": "In r²SCAN charge +2 lies 0.46 eV lower, by its relaxation alone, once the defect has moved to a site nearby, which isn't counted here. In HSE06 these atoms have left their sites in the clean stack, by up to 2.3 Å: in charge +2, Ga4. The energies and levels of such a charge include that rearrangement. In charge +2 the atoms ended in different forms in HSE06 and r²SCAN, so part of their difference is one of structure. In HSE06's charge +2 and +1 the stack has rebonded well beyond the defect, and an atom over 5 Å away has moved by over 1 Å. Its energy and levels include that rearrangement. In HSE06's charge +2 the atoms that have moved or rebonded reach nearly or right across the cell, so that form may need its own periodic images. ", "HSE06": 3.13, "HISS": 3.9, "TASK": 2.1, "r²SCAN": 2.07}, {"member": "6.3 Å into the amorphous InGa₃Zn₂O₈ from interface 2, amorphous InGa₃Zn₂O₈ over amorphous HfO₂ (at O122, which was bonded to three Ga and one Zn)", "note": "In r²SCAN charge +2 lies 1.04 eV lower, by its relaxation alone, once the defect has moved to a site nearby, which isn't counted here.", "HSE06": 2.3, "HISS": 2.96, "TASK": 1.28, "r²SCAN": 1.31}], "agreement": {"margin": 0.05, "HISS against HSE06": {"on_each_member's_sign": {"agree": 10, "disagree": 0}, "on_each_pair's_order": {"agree": 42, "disagree": 0, "too_close_to_tell": 3}, "mean_difference": 0.692, "mean_absolute_difference_as_percent_of_the_mean_size": 21.6, "mean_absolute_difference_in_changes_between_members_as_percent_of_their_mean_size": 9.1}, "TASK against HSE06": {"on_each_member's_sign": {"agree": 10, "disagree": 0}, "on_each_pair's_order": {"agree": 41, "disagree": 2, "too_close_to_tell": 2}, "mean_difference": -0.726, "mean_absolute_difference_as_percent_of_the_mean_size": 22.7, "mean_absolute_difference_in_changes_between_members_as_percent_of_their_mean_size": 51.3}, "r²SCAN against HSE06": {"on_each_member's_sign": {"agree": 8, "disagree": 0}, "on_each_pair's_order": {"agree": 27, "disagree": 0, "too_close_to_tell": 1}, "mean_difference": -0.955, "mean_absolute_difference_as_percent_of_the_mean_size": 31.5, "mean_absolute_difference_in_changes_between_members_as_percent_of_their_mean_size": 15.4}}}]}